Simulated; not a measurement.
{"formula": "Ca5Ga2Bi", "space_group": "I4/mcm", "property": "plasma frequency and Fermi velocity", "method": {"name": "r²SCAN", "program": "The DFT code and BoltzTraP2 26.3.1", "known_error": "In our tests on 28 metals, its plasma frequencies missed the measured ones by 13% in the median and were mostly too high, most of all in the magnets Fe and FeSn, at 1.7 and 2.6 times the measured."}, "notes": ["BoltzTraP2 interpolated the bands from 728 irreducible k-points. The sums over the Fermi surface are at 300 K, without spin–orbit coupling. The plasma frequency is Drude's, unscreened. All electrons are taken to have one mean free path λ, which isn't calculated. Correlations that make electrons heavier are left out.", "These are the figures of the magnetic order that is given, and can change much with that order."], "caution": "The crystal's structure or ground state is in some doubt; see the notes after the results.", "structure": {"cell": {"a": 8.106, "c": 14.635}, "sites": [["Ca", "4c", 0, 0, 0], ["Ca", "16l", 0.1749, 0.6749, 0.1356], ["Ga", "8h", 0.387, 0.887, 0], ["Bi", "4a", 0, 0, 0.25]], "relaxed_in": "r²SCAN", "starting_structure": "a calculated one from the Alexandria database"}, "values": {"plasma_frequency_eV": 1.67, "rms_fermi_velocity_1e5_m_per_s": 2.82, "resistivity_times_mean_free_path_1e-16_ohm_m2": 54.1, "lowest_plasma_frequency_eV": 1.5, "highest_plasma_frequency_eV": 1.75, "resistivity_times_mean_free_path_along_best_axis_1e-16_ohm_m2": 50.3, "resistivity_times_mean_free_path_along_worst_axis_1e-16_ohm_m2": 63.6, "spin_polarisation_of_current_percent": -26}, "ground_state": {"method": "r²SCAN", "program": "dft", "energy_above_hull_meV_per_atom": 0, "magnetic_order": "ferromagnetic", "kind_of_order_is_decided_in_this_method": false}, "notes_on_the_results": {"notes": ["The plasma frequency is 1.75 eV in the ab plane and 1.50 along c, with a root mean square of 1.67.", "The resistivity times λ is 50.3 × 10⁻¹⁶ Ω m² in the ab plane and 63.6 along c, with a harmonic mean of 54.1.", "The mean plasma frequency is 1.02 eV for the majority spin and 1.32 eV for the minority spin, which add in squares. In these sums the two spins have 0.18 and 0.22 states per eV and atom, with root-mean-square velocities of 2.57 and 3.00 × 10⁵ m/s. With one relaxation time, the current's spin polarisation is 26%, in favour of the minority spin.", "The remaining notes are on the crystal's structure and ground state.", "The magnetic order is undecided, since a rougher run with opposed spins, which are slight within the atomic spheres, ended near or below parallel spins and wasn't followed up. DFT often gives a metal weak moments that the real one lacks, so this one's may not be real."]}, "run_times": {"this_property": ["r²SCAN single point with band energies, 9 runs (16 atoms, 200 k-points, spin-polarised): from 28 s (bands at 22 k-points) to 2.5 min (bands at 728 k-points) on 16 vCPUs (AMD EPYC), summing to 14 min.", "BoltzTraP2, band interpolation and Boltzmann transport, 5 runs (16 atoms): from 3 s (13 bands, 22 irreducible k-points) to 8 s (15 bands, 728 irreducible k-points) on 4 vCPUs (Intel Xeon), summing to 21 s.", "Together these used 3.7 vCPU-hours."]}}